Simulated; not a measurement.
{"formula": "GdTbCl6", "space_group": "C2", "property": "band gap", "method": {"name": "HSE06, without phonons or spin–orbit coupling", "program": "our DFT code"}, "notes": ["The least direct gap is taken within one spin.", "Real 4f levels can lie within the gap, and absorb light below it.", "HSE06 with spin–orbit coupling isn't set up here for magnets.", "Coordinates of k are in the reciprocal axes of the conventional cell.", "The remaining notes are on the crystal's structure and ground state.", "Tb is calculated as trivalent, with its 4f electrons held in the core, so their moment and levels are left out. Its PAW file is pslibrary's, regenerated with an added f projector that was set by agreement with VASP.", "r²SCAN+rVV10 can choose the wrong magnetic order, or give one to a crystal that really has none."], "caution": "The crystal's structure or ground state is in some doubt; see the notes after the results.", "structure": {"cell": {"a": 6.936, "b": 11.952, "c": 6.325, "beta": 111.29}, "sites": [["Gd", "2a", 0, 0, 0], ["Tb", "2a", 0, 0.6673, 0], ["Cl", "4c", 0.2194, 0.8324, 0.2553], ["Cl", "4c", 0.2384, 0.6563, 0.754], ["Cl", "4c", 0.2417, 0.0124, 0.7533]], "relaxed_in": "r²SCAN+rVV10", "starting_structure": "a calculated one from the Open Quantum Materials Database"}, "values": {"band_gap_eV": 5.73, "gap_type": "indirect", "valence_top_at": "Γ", "conduction_bottom_at": "zone-boundary point k = (0, 1, 0)", "least_direct_gap_eV": 5.9, "least_direct_gap_at": "zone-boundary point k = (0, 1, 0)", "band_gap_with_spin_orbit_eV": null}, "ground_state": {"method": "r²SCAN+rVV10", "program": "our DFT code", "energy_above_hull_meV_per_atom": 58, "band_gap_eV": 4.11, "magnetic_order_without_the_4f_moments_of_Tb": "ferromagnetic", "kind_of_order_is_decided_in_this_method": false}, "notes_on_the_results": {"notes": ["Both edges belong to the majority spin.", "The remaining notes are on the crystal's structure and ground state.", "The magnetic order is undecided, since the lowest states are too close to rank with confidence.", "The gap depends on the order: in r²SCAN+rVV10 and on the same k-points, another state, with opposed spins and no net moment, has a gap that is 0.06 eV wider."], "on_the_method": {"known_error": "In our tests on ten ionic halides to which it gave 4 to 6 eV, HSE06 was 1.1 to 2.6 eV narrower than the measured band gap."}}, "run_times": {"this_property": ["Our DFT code, HSE06 single point with band energies (8 atoms, 3×3×3 k-mesh, bands at 8 k-points, spin-polarised): 2.0 min on 16 vCPUs (Intel Xeon)."]}}